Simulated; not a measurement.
{"formula": "Cs2Zr(PO4)2", "space_group": "P-3m1", "property": "refractive index and optical absorption", "method": {"name": "r²SCAN by independent particles, moved to HSE06's gap, without excitons, local fields, phonons or spin–orbit coupling", "program": "dft", "known_error": "In our tests on 54 crystals with direct gaps over 1.2 eV, it missed the refractive index measured below the gap by 3% on average, while Abbe numbers were about a quarter too high, and absorption near the edge was often only half the measured."}, "notes": ["The remaining notes are on the crystal's structure and ground state.", "The gap in r²SCAN is typically 20 to 30% too narrow, by our tests."], "structure": {"cell": {"a": 5.463, "c": 9.43}, "sites": [["Cs", "2d", "1/3", "2/3", 0.3386], ["Zr", "1a", 0, 0, 0], ["P", "2d", "1/3", "2/3", 0.817], ["O", "2d", "1/3", "2/3", 0.6567], ["O", "6i", 0.1799, 0.8201, 0.8735]], "relaxed_in": "r²SCAN", "starting_structure": "a calculated one, made by putting other elements into a structure from the Materials Project or the Crystallography Open Database and relaxing it with the learned potential PET-OMat"}, "values": {"refractive_index_at_long_wavelengths": 1.62, "electronic_permittivity": 2.62, "refractive_index_at_589_nm": 1.64, "refractive_index_at_589_nm_by_polarisation": {"across c": 1.64, "along c": 1.63}, "birefringence_at_long_wavelengths": 0.016, "birefringence_at_589_nm": 0.017, "abbe_number": 52, "onset_of_direct_absorption_at_1_per_μm_eV": 6.17, "onset_above_band_gap_eV": 0.18, "onset_of_direct_absorption_at_10_per_μm_eV": 6.36, "direct_absorption_at_589_nm_per_μm": 0, "efficiency_of_an_ideal_solar_cell_0.5_μm_thick_by_direct_absorption_percent": 0.0}, "ground_state": {"method": "r²SCAN", "program": "dft", "energy_above_hull_meV_per_atom": 0, "magnetic_order": "none"}, "notes_on_the_results": {"notes": ["Every transition is moved up by 1.16 eV, which makes the least direct gap 6.00 eV, as in HSE06. That is also its band gap, to within 0.02 eV.", "The transition across r²SCAN's least direct gap, at Γ, is forbidden or nearly so: its Kane energy 2|p|²/m is under 0.01 eV. The first transition at that point whose mean Kane energy is 1 eV or more lies 0.26 eV higher.", "The polarisations' onsets lie close together: their spread, from where one reaches 1 per μm to where all do, is 0.02 eV.", "Up to 13 eV, the mean ε₂, smoothed by 0.1 eV, has 5 peaks, of which the lowest in energy and the most prominent are 2.7 at 7.0 eV, 1.6 at 9.0 eV, 2.8 at 10.8 eV and 2.4 at 11.9 eV.", "The onsets share the error of HSE06's gap. In our tests on crystals other than halides to which it gave 4 to 6 eV, HSE06 missed 14 measured band gaps by 0.4 eV on average, nearly always too narrow, and 28 edges of absorption by as much, either way.", "The remaining notes are on the crystal's structure and ground state.", "The crystal's relaxation began in space group P-3 with 13 atoms in the primitive cell, and ended within 0.03 Å of the higher symmetry of space group P-3m1."]}, "run_times": {"this_property": ["HSE06 single point with band energies (13 atoms, 32 k-points, bands at 1 k-point): 17 s on 16 vCPUs (Intel Xeon).", "r²SCAN single point with independent-particle optics (13 atoms, 75 k-points, 98 bands, k·p interpolation between the k-points): 47 s on 4 vCPUs (Intel Xeon).", "r²SCAN single point with independent-particle optics (13 atoms, 75 k-points, 1 k-point for the optics, 34 empty bands): 7 s on 4 vCPUs (AMD EPYC).", "Together these used 8.1 vCPU-minutes."]}}